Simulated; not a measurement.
{"formula": "Rb2LaGdO4", "space_group": "P-3m1", "property": "magnetic ground state among collinear orders", "method": {"name": "r²SCAN", "program": "dft", "known_error": "On compounds whose moments are Gd's in our tests, it told rightly whether a magnet has a net moment or is an antiferromagnet in 74 of 88, and gave a net moment to 14 of the 68 antiferromagnets. Its competing phases and elements may have used any of our builds. Put on one zero, their energies agreed within 0.13 meV per atom in nine of ten, but about one magnetic run in fifty ended in another state."}, "notes": ["The moments are spins alone, and a site's is that within a sphere whose radius is about 0.4 of its atom's shortest bond.", "The gap in r²SCAN is typically 20 to 30% too narrow, by our tests.", "The nearest spins form triangles, whose three spins can't all be opposed. So a non-collinear order, which this search leaves out, may be lower."], "caution": "Some of these results are doubtful; see the notes after them.", "values": {"magnetic_order": "antiferromagnetic", "kind_of_order_is_decided_in_this_method": true, "net_moment_μB_per_formula_unit": 0.0, "site_moments_μB": {"Gd": [6.88, -6.88]}, "list_of_orders": [{"order": "the ground state's order (spins opposed in 2/3 of the Gd–Gd pairs at 3.63 Å, 2/3 at 6.30 Å and none at 13.09 Å)", "energy_meV_per_magnetic_atom": -3.7}, {"order": "spins opposed in 2/3 of the Gd–Gd pairs at 3.63 Å, 2/3 at 6.30 Å and all at 13.09 Å", "energy_meV_per_magnetic_atom": -3.7}, {"order": "spins opposed in 2/3 of the Gd–Gd pairs at 3.63 Å, 1/3 at 6.30 Å and none at 13.09 Å", "energy_meV_per_magnetic_atom": -3.7}, {"order": "spins opposed in 1/3 of the Gd–Gd pairs at 3.63 Å, 2/3 at 6.30 Å and none at 13.09 Å", "energy_meV_per_magnetic_atom": -1.8}, {"order": "parallel spins", "energy_meV_per_magnetic_atom": 0}]}, "structure": {"cell": {"a": 3.635, "c": 13.086}, "sites": [["Rb", "2d", "1/3", "2/3", 0.2542], ["La", "1a", 0, 0, 0], ["Gd", "1b", 0, 0, 0.5], ["O", "2d", "1/3", "2/3", 0.5862], ["O", "2d", "1/3", "2/3", 0.9052]], "relaxed_in": "r²SCAN", "starting_structure": "a calculated one from the Open Quantum Materials Database"}, "ground_state": {"method": "r²SCAN", "program": "dft", "energy_above_hull_meV_per_atom": 18}, "notes_on_the_results": {"notes": ["By their coarse meshes of k-points, the list's energies can be several meV off.", "Spins are opposed in 2/3 of the Gd–Gd pairs at 3.63 Å. The spins form alternating (100) layers, 3.1 Å apart.", "This is the lowest state found from six collinear starts. The list's distances and energies, per Gd, are from rougher runs with fewer k-points, on the structure relaxed from parallel spins. With the full k-points, and relaxed only where that promised a gain, this state lies 3.7 meV per Gd below parallel spins. Relaxing this order promised next to no gain, so its structure is the one to which the parallel start relaxed. The list leaves out further states, from 0.0 up."]}}